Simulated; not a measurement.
{"formula": "HgCrAsO6", "space_group": "P312", "property": "band gap", "method": {"name": "HSE06, without phonons or spin–orbit coupling", "program": "dft", "known_error": "In our tests on 44 magnetic insulators of 3d metals, HSE06 missed the measured gap, mostly an edge of absorption, by 0.7 eV on average, and was usually too wide."}, "notes": ["The least direct gap is taken within one spin.", "HSE06's band edges were sought on its k-mesh, at points where the ground state's bands lie at or near their edges, and where its own levels pointed to a narrower gap. So a place that symmetry doesn't fix is usually taken from those bands, and is only rough.", "HSE06 can hold up moments and open a false gap in a compound that is really a metal, as many with one d electron or a mixed valence are.", "HSE06 with spin–orbit coupling isn't set up here for magnets.", "Spin–orbit coupling, which is left out, may change this gap.", "Coordinates of k are in the reciprocal axes of the conventional cell.", "The remaining notes are on the crystal's structure and ground state.", "r²SCAN+U can choose the wrong magnetic order, or give one to a crystal that really has none."], "caution": "The crystal's structure or ground state is in some doubt; see the notes after the results.", "structure": {"cell": {"a": 4.924, "c": 4.887}, "sites": [["Hg", "1a", 0, 0, 0], ["Cr", "1d", "1/3", "2/3", 0.5], ["As", "1f", "2/3", "1/3", 0.5], ["O", "6l", 0.3875, 0.0047, 0.7104]], "relaxed_in": "r²SCAN+U (U = 1 eV on Cr)", "starting_structure": "a calculated one from the Alexandria database"}, "values": {"band_gap_eV": 1.05, "gap_type": "indirect", "valence_top_at": "near k = (0.67, −0.33, 0.15)", "conduction_bottom_at": "near k = (0.33, 0.33, 0.29)", "least_direct_gap_eV": 1.32, "least_direct_gap_at": "near k = (0.33, 0.33, 0.29)", "band_gap_with_spin_orbit_eV": null, "sizes_of_the_largest_moments_within_atomic_spheres_μB": {"Cr": 1.01}}, "ground_state": {"method": "r²SCAN+U", "program": "dft", "energy_above_hull_meV_per_atom": 95, "band_gap_eV": 0.0, "band_gap_with_spin_orbit_eV": 0.0, "magnetic_order": "ferromagnetic"}, "notes_on_the_results": {"notes": ["Both edges belong to the majority spin.", "The structure was relaxed as a metal's, since r²SCAN+U leaves it no gap.", "The remaining notes are on the crystal's structure and ground state.", "The crystal comes out as a metal with its U, which suits insulators: a U favours moments, and an order of charges or orbitals that would open a gap can be missed."]}, "run_times": {"this_property": ["HSE06 single point with band energies, 3 runs (9 atoms, 150 k-points, spin-polarised): from 68 s (bands at 12 k-points) to 86 s (bands at 8 k-points) on 16 vCPUs (Intel Xeon), summing to 3.8 min."]}}